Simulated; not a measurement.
{"material": "amorphous C₅₃Si₃₁O₁₀H₆ at 2.655 g/cm³", "nominal_atomic_percent": {"C": 53.0, "H": 6.0, "O": 10.0, "Si": 31.0}, "how_its_cells_were_made": "Learned potentials (NEPs) cooled 6 melts of about 103 atoms (starting temperature 3800 to 4000 K) at 8.8 to 550 K/ps, at the stated density. Of several coolings of each, the amorphous one of lowest energy was annealed by the learned potential PET-MAD. The amorphous ones were 4 from NEP89 and 2 from the NEP fitted to PBEsol. VASP, in r²SCAN+rVV10 without spin, then relaxed each glass's atoms at 0 K. Springs hindered gas molecules from forming while it was hot, and O from bonding to C or H. The density is an input. So fast a quench leaves far more dangling bonds than a real film has, and the composition may really crystallise or unmix.", "cell": "Number 2 of 6. One cell's values scatter about the glass's.", "atoms_in_the_cell": {"C": 55, "H": 6, "O": 11, "Si": 32}, "structure": {"method": "A learned potential's quench, last relaxed in r²SCAN+rVV10 by our DFT code.", "cubic_cell_side_angstrom": 10.289, "positions_angstrom": {"C": [[1.76, 9.77, 0.33], [3.52, 5.27, 7.12], [3.46, 1.23, 6.87], [2.77, 1.21, 9.54], [7.78, 10.22, 2.23], [4.03, 3.06, 4.69], [4.4, 7.95, 7.22], [8.91, 9.42, 2.04], [9.9, 7.19, 1.7], [1.76, 10.28, 4.55], [6.97, 3.44, 2.52], [5.29, 7.43, 10.23], [5.34, 1.59, 2.27], [5.33, 0.13, 2.21], [0.04, 1.05, 1.84], [8.28, 3.99, 2.63], [3.11, 0.51, 4.0], [2.71, 2.51, 8.8], [6.76, 2.08, 2.58], [0.62, 7.76, 0.9], [1.41, 7.08, 10.23], [6.03, 0.54, 5.64], [2.68, 7.15, 4.74], [9.25, 1.83, 2.4], [1.93, 0.88, 0.34], [5.77, 4.17, 2.06], [8.81, 8.04, 2.03], [9.84, 5.88, 2.25], [6.4, 8.25, 2.5], [5.75, 6.63, 4.94], [2.58, 9.15, 9.68], [8.57, 5.34, 2.35], [5.83, 5.54, 3.9], [1.15, 1.62, 1.21], [0.72, 5.24, 2.89], [3.05, 2.4, 7.38], [7.49, 6.31, 0.25], [2.36, 4.46, 0.65], [7.58, 7.5, 2.29], [6.61, 9.47, 5.52], [0.77, 9.15, 1.04], [3.2, 10.27, 8.94], [2.45, 7.76, 9.54], [4.28, 5.28, 8.48], [1.39, 4.53, 5.76], [3.61, 9.12, 6.8], [6.48, 9.67, 2.23], [7.92, 1.29, 2.44], [0.47, 3.73, 3.05], [6.06, 5.64, 2.33], [3.5, 10.28, 7.58], [10.13, 9.97, 1.71], [9.42, 3.17, 2.69], [7.43, 6.12, 1.84], [6.65, 7.44, 9.98]], "H": [[5.36, 5.1, 8.35], [6.52, 4.77, 4.27], [7.11, 5.38, 10.09], [1.21, 9.84, 3.71], [8.53, 6.42, 10.26], [1.68, 2.86, 8.89]], "O": [[10.04, 1.85, 9.23], [6.04, 2.15, 8.02], [9.32, 0.3, 4.99], [9.32, 3.71, 7.6], [0.63, 1.04, 6.95], [7.83, 2.97, 9.75], [6.97, 0.27, 9.72], [7.37, 2.93, 5.76], [7.52, 5.18, 6.73], [8.29, 1.19, 7.41], [10.0, 4.49, 9.97]], "Si": [[0.2, 3.39, 4.93], [5.05, 7.09, 1.75], [7.29, 6.64, 6.07], [6.91, 1.7, 6.7], [8.58, 9.3, 5.7], [9.41, 7.19, 5.15], [6.61, 1.88, 9.53], [4.36, 1.21, 5.29], [3.65, 3.91, 9.72], [7.21, 9.02, 9.09], [5.23, 2.88, 0.77], [9.29, 8.88, 8.07], [3.55, 2.1, 3.14], [0.44, 1.07, 5.32], [1.13, 6.01, 4.61], [5.72, 8.37, 4.28], [0.55, 7.59, 7.01], [1.62, 5.5, 7.39], [9.29, 3.29, 9.16], [2.5, 5.5, 2.17], [8.52, 3.98, 6.2], [3.99, 9.54, 3.09], [3.08, 7.53, 2.9], [1.15, 5.27, 9.78], [4.11, 6.62, 5.95], [4.09, 7.14, 8.9], [4.41, 4.42, 3.49], [6.23, 8.45, 7.13], [1.83, 3.11, 1.88], [3.07, 3.76, 6.12], [9.75, 0.78, 8.04], [2.18, 8.76, 5.67]]}}, "density": {"method": "It's an input.", "g_per_cm3": 2.65}, "pressure": {"method": "The static pressure at that density, in r²SCAN+rVV10 by our DFT code.", "known_error": "It was within 1.5 GPa of VASP's in 19 films. It depends on the quench, and isn't a prediction of a deposited film's stress.", "gpa": 6.3}, "thermal_conductivity": {"method": "Calculated by the harmonic theory of Allen and Feldman, in r²SCAN+rVV10 without spin, by our plane-wave PAW DFT code. That relaxed the cell's atoms again at its volume, to 0.003 eV/Å, and found its force constants by perturbation theory, at 500 eV and the k-point (¼, ¼, ¼). They were interpolated to 4×4×4 wavevectors. The long-ranged forces of the Born charges are left out in this cell, where the filled and empty levels at that k-point, which may be a defect's, lie within 0.5 eV, and the levels there are smeared by 0.05 eV. A mode's diffusivity sums its couplings to the others by the heat flux, and we gave that sum's delta function a Gaussian's standard deviation of 2 meV, which is four spacings of the lower half of the modes. The modes have Bose–Einstein statistics, and the structure is frozen at every temperature. Anharmonicity, the long free paths of sound waves, any electrons' heat and a film's interfaces are left out.", "known_error": "It failed its check, and can read far too low. For 17 films of silicon nitride, silicon and carbon at room temperature, it gave a median 0.7 of the measured value, and 0.4 to 1.0 for eight in ten. It told them apart no better than one constant does. Hydrogenated silicon came out at a third of the measured value, and a bulk diamond-like carbon at under a tenth. Three carbon films read 0.8 to 1.5 at room temperature, and 0.4 to 0.9 at 100 K.", "cautions": ["Some of these results are doubtful; see the notes after them."], "at_300_k_w_per_m_k": 1.11, "along_x_y_and_z_at_300_k_w_per_m_k": [0.998, 1.59, 0.759], "by_temperature_w_per_m_k": {"100 K": 0.413, "150 K": 0.665, "200 K": 0.86, "250 K": 1.01, "300 K": 1.11, "400 K": 1.26, "500 K": 1.35, "600 K": 1.41}, "notes_on_the_results": {"cautions": ["In this cell, halving or doubling the Gaussian changes the value at 100 K by 14%."]}}, "run_times": ["r²SCAN+rVV10 relaxation, perturbation theory and Allen–Feldman sums in our DFT code (104 atoms): 428 s on 16 vCPUs (AMD EPYC)."]}